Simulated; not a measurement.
{"step": "Rh(CH3C(O)CC(CH3)O)* → Rh* + CH3C(O)CC(CH3)O*", "face": "RhAl(110)", "about": "Part of a network of reactions for the thermal atomic layer deposition of RhAl on itself. The slab was cut from the crystal at rev-vdW-DF2's lattice (a = 2.990 Å), and is 6.4 Å thick, with its lowest 50% of atoms held and Al and Rh outermost. In rev-vdW-DF2 it had the lowest surface energy of 8 endings of 5 low-index faces that aren't polar, each in its smallest cell, at chemical potentials midway between those of the film's equilibria with its two neighbouring solids. In rev-vdW-DF2's tests of this slab with Cl, CO and an adatom, a finer k-mesh than the energies' moved an energy of adsorption by up to 0.04 eV (2.3%), a wider cell (where the site was the same) by 0.009 eV (0.5%), and more held layers by 0.06 eV (3.7%), where the percentages are of those energies' mean size.", "method": "Plane-wave PAW DFT in our DFT code. rev-vdW-DF2 made the structures and vibrations, from starts that learned potentials proposed, and r²SCAN+rVV10, optB88-vdW and RPBE are single points on those structures. optB88-vdW is close kin to rev-vdW-DF2, so their agreement shows little, and RPBE has no dispersion, so it binds large fragments too weakly. A star marks what is adsorbed. Each fragment is alone in its cell on a clean face, where a film that grows is crowded and rough. Energies are electronic, with no zero-point energy unless they say so. The slab is Al32Rh32, with its lowest 32 atoms held, in a cell of 1.01 nm² by 25 Å, with a dipole correction. Its k-mesh is 2×2 shifted for structures and 3×3 for energies, which are extrapolated from a Gaussian smearing of 0.2 eV. Each energy had a search for lower electronic states. rev-vdW-DF2's also tested for a magnet, and the other methods have spin only where it found one. Wavenumbers are with the slab held still, so by the reduced mass the stretch of a bond to one of its atoms is too low, by up to about half where that atom is much the lighter. Reactants and products are each at their lowest found, and apart, from runs that aren't among those timed here. Atoms count as bonded within 1.22 times the sum of their covalent radii plus 0.1 Å, and hollows of different stacking aren't told apart.", "search": "The learned potential PET-MAD began 32 scans, and refined the lowest, which it also tried at 24 other places. Another learned potential climbed from 32 copies of the lowest tops. DFT tried 3 of the lowest paths, and a lower one may exist. Moves between sites and conformers are taken to be faster than the step. One calculator jumped between all these structures, which is the likely cause of any warning on its trajectory's energy.", "known_errors": ["Against 15 barriers of small molecules on Ru, Rh, Ir and NiAl, derived from measurements (three are those of functionals that match molecular beams, one of them RPBE), the mean absolute error was 0.41 eV (46% of the mean size) in rev-vdW-DF2, 0.50 (55%) in r²SCAN+rVV10, 0.35 (39%) in optB88-vdW and 0.16 (18%) in RPBE. On average rev-vdW-DF2 put the 7 from the gas 0.56 eV (77%) too low, the 5 splittings on the surface 0.29 eV (31%) too low and the 3 recombinations 0.28 eV (22%) too high. In rev-vdW-DF2, 29 differences between them of over 0.2 eV (0.87 on average) were 58% off, and 86% had the right sign. So rev-vdW-DF2 missed our pass mark (0.2 eV and 25%, with differences under 50% off and 85% right in sign). RPBE met it. Trends between faces are barely tested. No measured case had a halogen, a precursor or a large ligand, or was on Mo or a silicide.", "In all 26 whole reactions that were checked against tabulated enthalpies (of metal halides, carbonyls and RuO₄), all four methods put the way from the gaseous precursor to the film too far uphill, by a mean 1.6 to 1.9 eV a molecule (47% to 57% of the mean size). Their spread doesn't show this error, and how it's shared among the steps is unknown.", "A random 162 steps were searched again on PET-MAD alone, about three times as hard and from another seed. In rev-vdW-DF2 its top was over 0.1 eV lower (about 14% of a typical barrier) in 24, and that much higher in 11. Only 10 of the lower ones were converged saddles that lead to the products, and those were at most 0.5 eV lower.", "As a test of the program alone, VASP made r²SCAN+rVV10 single points on the same structures for 1099 steps of smaller fragments without spin. Its barriers differed from our DFT code's by a mean 0.004 eV (0.6% of their mean size), and by at most 0.03."], "outcome": "The top is a saddle that was converged on DFT's forces, with a negative curvature along its mode. DFT relaxations from its two sides gave the structures before and after it. Those could stop at 0.05 eV/Å, so either may be a shelf and no true minimum.", "top_above_the_reactants_eV": {"rev-vdW-DF2": 0.19, "r²SCAN+rVV10": 0.21, "optB88-vdW": 0.09, "RPBE": 0.05, "range": "0.16 eV, 119% of their mean size (0.12 eV without RPBE)"}, "reaction_energy_eV": {"rev-vdW-DF2": 0.08, "r²SCAN+rVV10": 0.07, "optB88-vdW": 0.04, "RPBE": -0.11, "range": "0.19 eV, of values near zero (0.04 eV without RPBE)", "signs": "differ, but only by RPBE's"}, "rates": {"about": "By transition-state theory, at kT/h over the highest in free energy of the top and the two sides, with no tunnelling, diffusion or count of equivalent paths. Where two fragments meet, a constant is per site, and is to be multiplied by both coverages. The adsorbate's atoms vibrate harmonically on a rigid slab, with imaginary modes and those under 50 cm⁻¹ raised to that, which understates the entropy of what is loosely bound.", "°C": [200, 300, 400], "forward": {"rev-vdW-DF2_zero_point_change_to_the_top_eV": 0.03, "rev-vdW-DF2_prefactor_over_the_top_at_300_°C_per_s": "9.0e+12", "log10_rate_constant_per_s": {"rev-vdW-DF2": [10.5, 11.0, 11.3], "r²SCAN+rVV10": [10.3, 10.8, 11.1], "optB88-vdW": [11.6, 11.9, 12.1], "RPBE": [12.1, 12.2, 12.4], "range": [1.8, 1.4, 1.3], "range_without_RPBE": [1.3, 1.1, 1.0]}}, "backward": {"rev-vdW-DF2_zero_point_change_to_the_top_eV": -0.01, "rev-vdW-DF2_prefactor_over_the_top_at_300_°C_per_s": "1.8e+12", "log10_rate_constant_per_s": {"rev-vdW-DF2": [11.1, 11.3, 11.5], "r²SCAN+rVV10": [10.8, 11.0, 11.2], "optB88-vdW": [11.8, 11.9, 11.9], "RPBE": [10.6, 10.9, 11.1], "range": [1.2, 1.0, 0.8], "range_without_RPBE": [1.0, 0.9, 0.7]}}}, "in_rev-vdW-DF2": {"apart": {"Rh(CH3C(O)CC(CH3)O)*": "Rh to 2 Al and 1 Rh; O to 1 Al (×2); C to 1 Rh", "Rh*": "Rh to 2 Al and 2 Rh", "CH3C(O)CC(CH3)O*": "O to 1 Al (×2); C to 2 Rh"}, "along_the_path": {"before": {"eV_against_the_top_on_the_structures_mesh": -0.11, "parting_Rh1–C8_Å": 2.23, "bonded": "Rh to 2 Al and 1 Rh; O to 1 Al (×2); C to 1 Rh"}, "top": {"eV_against_the_top_on_the_structures_mesh": 0.0, "parting_Rh1–C8_Å": 2.74, "bonded": "Rh to 2 Al and 2 Rh; O to 1 Al (×2); C to 1 Rh"}, "after": {"eV_against_the_top_on_the_structures_mesh": -0.09, "parting_Rh1–C8_Å": 3.68, "bonded": "Rh to 2 Al and 2 Rh; O to 1 Al (×2); C to 1 Rh"}}, "at_the_top": {"bonds_to_the_slab_Å": {"Rh1–Al(s)": [2.29, 2.4], "Rh1–Rh(s)": [2.67, 2.97], "O7–Al(s)": [1.86], "C8–Rh(s)": [2.13], "O14–Al(s)": [1.86]}, "own_bonds_Å": {"C2–C6": 1.51, "C6–O7": 1.3, "C6–C8": 1.43, "C8–C9": 1.42, "C9–C10": 1.51, "C9–O14": 1.3}, "bader_charge_e": -2.2, "bader_charges_e": {"Rh1": -0.93, "C2": 0.01, "C6": 0.68, "O7": -1.3, "C8": -0.22, "C9": 0.7, "C10": 0.02, "O14": -1.31}, "work_function_eV": {"clean": 5.05, "with_it": 4.08}, "d_band_centre_of_the_bonded_atoms_when_clean_eV": -1.61, "largest_move_of_a_slab_atom_Å": 0.29, "wavenumbers_cm-1": "27i 59 68 103 116 119 134 162 184 193 211 259 280 306 400 492 547 558 611 628 808 944 980 992 1004 1009 1256 1280 1334 1342 1359 1362 1405 1429 1441 1448 2927 2945 2974 3015 3046 3068", "structure_Å": "Rh1 0.00 0.00 1.63; C2 1.07 2.01 3.79; H3 1.54 2.65 4.56; H4 0.08 2.45 3.58; H5 0.93 1.00 4.21; C6 1.87 2.05 2.52; O7 1.83 3.22 1.95; C8 2.55 0.96 1.91; C9 3.10 -0.11 2.67; C10 3.24 -0.13 4.18; H11 3.21 0.87 4.63; H12 4.20 -0.61 4.42; H13 2.45 -0.75 4.62; O14 3.68 -1.13 2.12; Al(s) 0.54 1.25 -0.21; Al(s) -1.25 -1.34 0.07; Rh(s) 1.40 -1.34 -0.21; Rh(s) -2.09 1.15 -0.15; Al(s) 2.28 3.56 0.17; Rh(s) 3.14 1.09 -0.14; Al(s) 3.99 -1.32 0.29"}}, "run_times": ["a search for a fragment's poses with the learned potential PET-MAD (78 atoms): 449 s on 16 vCPUs (AMD EPYC).", "a search for a step's saddles with the learned potential PET-MAD (78 atoms): 760 s on 16 vCPUs (AMD EPYC).", "rev-vdW-DF2 search for a saddle and its ends in our DFT code, with the learned potential PET-MAD choosing the steps, 2 runs (78 atoms): 237 to 399 s each on 16 vCPUs (AMD EPYC).", "rev-vdW-DF2 relaxation of a slab in our DFT code (64 atoms): 21 s on 16 vCPUs (AMD EPYC).", "rev-vdW-DF2 single point on a slab in our DFT code, with a search for lower electronic states, 3 runs (64 to 78 atoms): 12 to 609 s each on 16 vCPUs (AMD EPYC, Intel Xeon).", "r²SCAN+rVV10 single point on a slab in our DFT code, with a search for lower electronic states, 2 runs (64 to 78 atoms): 72 to 89 s each on 16 vCPUs (AMD EPYC).", "optB88-vdW single point on a slab in our DFT code, with a search for lower electronic states, 2 runs (64 to 78 atoms): 21 to 47 s each on 16 vCPUs (AMD EPYC).", "RPBE single point on a slab in our DFT code, with a search for lower electronic states, 2 runs (64 to 78 atoms): 18 to 25 s each on 16 vCPUs (AMD EPYC).", "searches for saddles and their ends with a learned potential, and not DFT (78 atoms): 22 s on one shared H100.", "rev-vdW-DF2 force constants of an adsorbate by finite differences in our DFT code, 3 runs (78 atoms): 300 to 520 s each on 16 vCPUs (AMD EPYC, Intel Xeon)."]}